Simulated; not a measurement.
{"formula": "SnI2", "space_group": "P6_3mc", "property": "spin–orbit splittings at the band edges", "method": {"name": "r²SCAN with spin–orbit coupling", "program": "dft", "known_error": "In our tests on 11 semiconductors with no atom heavier than tellurium, r²SCAN's split-off energies were typically 5% under the measured ones (in Carrier and Wei, arXiv:cond-mat/0403409), while its gaps are usually too narrow, and its spin splittings have had only one test against measurement (Sakano et al., arXiv:1205.3005)."}, "notes": ["The bands, and so the gap, were made self-consistent with spin–orbit coupling, with no atom moved.", "The remaining notes are on the crystal's structure and ground state.", "The gap of a halide in r²SCAN+rVV10 is typically 25 to 35% too narrow, by our tests.", "With spin–orbit coupling a gap in r²SCAN+rVV10 is usually too narrow, so it needn't be nearer the real one than the gap without."], "values": {"r²SCAN_gap_without_the_coupling_eV": 2.02, "r²SCAN_gap_with_the_coupling_eV": 1.82, "valence_top_at": "Γ", "conduction_bottom_at": "Γ", "valence_spin_splitting_meV": 0, "valence_spin_splitting_coefficient_α_eV_Å": 0.06, "conduction_spin_splitting_meV": 0, "conduction_spin_splitting_coefficient_α_eV_Å": 0.06}, "measured": ["Measured on SnI2 (C2/m): band gap 2.4 eV.", "Measured on SnI2 (C2/m): optical gap 2.57 eV (the direct exciton band, at 13 K, by polarised reflectivity, on a single crystal)."], "structure": {"cell": {"a": 4.471, "c": 14.097}, "sites": [["Sn", "2b", "1/3", "2/3", 0], ["I", "2a", 0, 0, 0.1321], ["I", "2b", "1/3", "2/3", 0.3678]], "relaxed_in": "r²SCAN+rVV10", "starting_structure": "a calculated one from the Open Quantum Materials Database"}, "ground_state": {"method": "r²SCAN+rVV10", "program": "dft", "energy_above_hull_meV_per_atom": 0, "magnetic_order": "none"}, "notes_on_the_results": {"notes": ["Without the coupling, neither edge is a threefold level that lies clear of the other bands, so no split-off energy is given.", "Spins at the valence edge: the band's two branches lie within 1 meV of each other. Near Γ they part by 2αk, with a linear coefficient α of 0.06 eV Å across [0 0 1] and next to nothing along it. The spins circle round the point at right angles to k, in Rashba's pattern. Their component along any one axis makes up at most 50% of their squared length, with each direction of k weighted by its splitting squared. Rashba's pattern makes up 100% of the spins' squared length, with the same weights.", "Spins at the conduction edge: the band's two branches lie within 1 meV of each other. Near Γ they part by 2αk, with a linear coefficient α of 0.06 eV Å across [0 0 1] and next to nothing along it. The spins circle round the point at right angles to k, in Rashba's pattern. Their component along any one axis makes up at most 50% of their squared length, with each direction of k weighted by its splitting squared. Rashba's pattern makes up 100% of the spins' squared length, with the same weights."]}, "run_times": {"this_property": ["r²SCAN single point, 2 runs (6 atoms): 7 s (50 k-points) and 8 s (243 k-points) on 4 vCPUs (Intel Xeon).", "r²SCAN single point with band energies, 2 runs (6 atoms, 50 k-points): 6 s (bands at 3 k-points) and 11 s (bands at 44 k-points) on 4 vCPUs (Intel Xeon).", "r²SCAN+SOC single point with band energies (6 atoms, 50 k-points, with a search for the band edges over many further k-points): 23 s on 16 vCPUs (Intel Xeon).", "Together these used 8.3 vCPU-minutes."]}}